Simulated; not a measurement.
{"formula": "CaTi8Se16", "space_group": "P-3m1", "property": "relaxed structure and formation energy", "method": {"name": "r²SCAN+rVV10", "program": "dft", "known_error": "On layered crystals in our tests, it missed measured formation enthalpies by 0.08 eV per atom and volumes by 1.9% on average. Its competing phases and elements may have used any of our builds. Put on one zero, their energies agreed within 0.13 meV per atom in nine of ten, but about one magnetic run in fifty ended in another state."}, "notes": ["A learned potential took the relaxation's first steps, and DFT finished it. No distortion of lower symmetry was looked for, except any that an order of spins or orbitals brings, so the crystal may be unstable against one.", "The hull is built from a list of measured and predicted phases of these elements, in the same method. Most of those were relaxed by a learned potential and then loosely by DFT, which in a few left the potential's cell as it was.", "In our tests the cohesive energies of 22 transition metals missed by 0.4 eV per atom on average, and a compound carries its elements' errors in proportion.", "The states at the Fermi level are averaged over about 0.1 eV.", "A label such as Ti1 counts that element's sites, in the structure's order.", "The formation energy is relative to fcc Ca, ω-Ti (lower in r²SCAN+rVV10 than its usual form) and trigonal Se.", "Our list of phases has no other structure of this formula, so none was compared."], "structure": {"cell": {"a": 7.122, "c": 13.096}, "sites": [["Ca", "1a", 0, 0, 0], ["Ti", "2c", 0, 0, 0.2727], ["Ti", "6i", 0.4972, 0.5028, 0.2706], ["Se", "2d", "1/3", "2/3", 0.1512], ["Se", "2d", "1/3", "2/3", 0.6175], ["Se", "6i", 0.1667, 0.8333, 0.3857], ["Se", "6i", 0.1686, 0.8314, 0.8473]], "relaxed_in": "r²SCAN+rVV10", "before_relaxation": {"source": "a guess, made by putting other elements into another crystal's structure, and relaxing or resizing it with learned potentials", "space_group": "P-3m1", "cell": {"a": 7.176, "c": 13.363}, "sites": [["Ca", "1a", 0, 0, 0], ["Ti", "2c", 0, 0, 0.2703], ["Ti", "6i", 0.4974, 0.5026, 0.2656], ["Se", "2d", "1/3", "2/3", 0.1501], ["Se", "2d", "1/3", "2/3", 0.6248], ["Se", "6i", 0.1674, 0.8326, 0.3793], ["Se", "6i", 0.1676, 0.8324, 0.8487]]}}, "values": {"formation_energy_eV_per_atom": -1.394, "energy_above_hull_meV_per_atom": 10, "cohesive_energy_eV_per_atom": 4.78, "band_gap_eV": 0.0, "states_at_fermi_level_per_eV_per_atom": 0.44, "unenhanced_sommerfeld_coefficient_mJ_per_K2_per_mol_of_atoms": 1.03, "density_g_per_cm3": 4.87, "volume_Å3_per_atom": 23.01, "magnetic_order": "none", "dimensions_of_bonding": 2, "is_polar": false, "nearest_neighbours_Å": {"Ti–Se": 2.53, "Ca–Se": 2.89}, "neighbours": {"Ca": "6 Se at 2.89 Å [CaSe₆ octahedron, angles 77 to 103°]", "Ti1 and Ti2": "6 Se at 2.53 to 2.61 Å [TiSe₆ octahedron, angles 86 to 93°]", "Se1, Se2 and Se3": "3 Ti at 2.53 to 2.56 Å", "Se4": "3 Ti (2 at 2.58 and 1 at 2.61 Å) and 1 Ca at 2.89 Å"}, "shortest_distances_of_other_pairs_Å": {"Ti–Ti": 3.5, "Ca–Ti": 3.57}, "lowest_mixture_of_other_formulas": [{"formula": "Ti13Se24", "space_group": "P-1", "share_of_atoms": 0.74, "formation_energy_eV_per_atom": -1.328, "structure_is_by_analogy": true}, {"formula": "TiSe2", "space_group": "P-3m1", "share_of_atoms": 0.18, "formation_energy_eV_per_atom": -1.304, "structure_is_from": "the Materials Project"}, {"formula": "CaSe", "space_group": "Fm-3m", "share_of_atoms": 0.08, "formation_energy_eV_per_atom": -2.337, "structure_is_from": "the Materials Project"}], "energy_above_that_mixture_meV_per_atom": 10}, "notes_on_the_results": {"notes": ["Through its 6 Se, Ca shares faces with 2 Ti, and corners with 12 Ti. Through its 6 Se, Ti1 shares a face with 1 Ca, and edges with 6 Ti. Through its 6 Se, Ti2 shares edges with 6 Ti, and corners with 2 Ca.", "The strongest bonds, judged by their lengths, form layers, and the shortest contact between those is Se–Se at 3.63 Å.", "The relaxed crystal is itself among the listed phases, one built by analogy with a form of CaTi₈S₁₆.", "No lower state came from starting with parallel or opposed spins. The first, coarse run had moments, which died in the relaxation."]}, "run_times": {"relaxation_and_ground_state": ["The learned potential PET-MAD, first guess at the structure, which DFT may not use (25 atoms): 14 s on 4 vCPUs (AMD EPYC).", "r²SCAN+rVV10 single point, 14 runs: from 9 s (25 atoms, 72 k-points, light settings) to 62 s (25 atoms, 75 k-points, spin-polarised, light settings) on 16 vCPUs, summing to 6.9 min.", "r²SCAN+rVV10 relaxation, 3 runs (25 atoms): from 28 s (196 k-points, 2 steps) to 2.1 min (81 k-points, spin-polarised, 7 steps) on 16 vCPUs (Intel Xeon), summing to 3.6 min.", "r²SCAN+rVV10 single point with band energies (25 atoms, 108 k-points, bands at 76 k-points): 55 s on 16 vCPUs (Intel Xeon).", "Together these used 3.1 vCPU-hours."]}}